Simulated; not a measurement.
{"title": "The resistivity that dilute Ti adds to Ru", "method": "Plane-wave PAW DFT in our DFT code, at 570 eV with a Fermi–Dirac smearing of 0.1 eV. In a small cell of 72 sites, r²SCAN relaxed each defect from one or more shaken starts with no symmetry, and the lowest end was searched for lower electronic and magnetic states in each functional but LAK, which is run without spin, and only where r²SCAN finds no moment. A moment that gains under 0.01 eV is dropped. That form, and up to two within 0.2 eV of it, were then relaxed with their symmetry held in a large cell of 216 sites at the crystal's own lattice, which chose between them. The resistivity is that of a lone defect in the infinite metal, to all orders in the large cell's self-consistent potential (on 4×4×4 k-points), and is averaged over its equivalent sites and orientations. One at.% is one defect for each 100 of the crystal's atoms. PBEsol, RPBE and LAK take the same structure, scaled to their own volume of the crystal. It's the cold, dilute limit, with no phonons, clusters or Kondo effect, and with no spin–orbit coupling unless that is named.", "our tests": "In our r²SCAN tests on about ten symmetric defects in six good metals, a denser mesh or a smearing of 0.04 eV changed the resistivity by at most 2%, and a cell of half the size by at most 4% (or 5% for one very weak scatterer). On 28 impurities' places, about twice as many fresh starts of the same kinds found nothing lower by more than about 0.01 eV, but other kinds of start often did. The functionals' spread is no bound on the error. Where H, B, C, N, O, F, P, S, Cl or Ar stands for a host atom, it was also searched from farther off that site. That found a lower form or pair at about one site in five, as their records say. Other guests had that search only in a few roomy hosts. About 600 of the searched sites also had a wider search in VASP, which led to a still lower form or pair at about 4% of them, so some of the rest probably have one too.", "lab check": "This method passed its lab check on elemental metals. The main method differed from the measured residual resistivities of 67 solutes and vacancies, in 12 elemental metals, by 30% on average, where our limit for passing is 35%. The 6 vacancies were off by a factor of 1.6 on average (5 too high), and the 12 solutes in cobalt by a factor of 1.6 on average (11 too low). The worst was a magnetic solute, too low by a factor of 4.9 in r²SCAN, but within a quarter in three other functionals. The main method differed from 6 less certain values, among them Ru's only two, by a factor of 2.3 on average. We found no measurement for Rh, Ir or a compound.", "host": {"formula": "Ru", "structure": "hcp", "space group": "P6_3/mmc (194)", "a, b and c in r²SCAN, Å": [2.705, 2.705, 4.264]}, "defects": [{"defect": "Ti on the Ru site", "the added resistivity in the dilute limit, in µΩ·cm per at.%, as a mean over directions": {"r²SCAN": 3.79, "PBEsol": 3.71, "RPBE": 3.81, "LAK": 3.95}, "the methods' range, as % of their mean": 6, "that resistivity along each axis, in r²SCAN": {"a": 4.0, "c": 3.38}, "that resistivity from the small cell, in r²SCAN": {"relaxed": 3.77, "with the host's atoms left on their sites": 3.63}, "the relaxed defect, in r²SCAN": {"nearest atoms' distances from it, Å (and those of their sites in the perfect crystal)": ["6 Ru at 2.66 (2.64)", "6 Ru at 2.72 (2.70)"], "largest move of a host atom, Å": 0.02, "swelling of the crystal at a fixed number of sites, Å³, from the stress": 2.0, "Bader charge, e": 1.45}, "search": {"starts": 1}}], "series": ["The resistivity of Ti in place of an atom in conductors for wiring", "The resistivity of foreign atoms on the Ru site of Ru"], "structures, in r²SCAN": {"crystal": {"primitive vectors, Å": [[2.7045, 0.0, 0.0], [-1.3523, 2.3422, 0.0], [0.0, 0.0, 4.2635]], "atoms, Å": ["Ru 0 1.5615 1.0659", "Ru 1.3523 0.7807 3.1976"], "supercell, in primitive vectors": [[3, -3, 0], [-3, -6, 0], [0, 0, -4]]}, "Ti on the Ru site": {"place in the crystal, Å": [0.0, 1.561, 1.066], "nearest atoms, from there": ["Ti 0 0 0", "Ru 0 1.569 -2.151", "Ru 0 1.569 2.151", "Ru 1.359 -0.785 -2.151", "Ru 1.359 -0.785 2.151", "Ru -1.359 -0.785 -2.151", "Ru -1.359 -0.785 2.151", "Ru 2.722 0.008 0", "Ru 1.368 2.353 0", "Ru -1.368 2.353 0", "Ru 1.354 -2.361 0", "Ru -1.354 -2.361 0", "Ru -2.722 0.008 0", "Ru 2.698 1.558 -2.128", "Ru 2.698 1.558 2.128", "Ru 0 -3.115 -2.128", "Ru 0 -3.115 2.128", "Ru -2.698 1.558 -2.128", "Ru -2.698 1.558 2.128", "Ru 0 0 4.248", "Ru 0 0 -4.248"]}}, "run_times": ["r²SCAN relaxation of the perfect crystal in our DFT code (2 atoms): 9 s on 8 vCPUs (AMD EPYC).", "r²SCAN relaxations from several starts, without symmetry, in our DFT code (72 atoms): 571 s on 16 vCPUs (AMD EPYC).", "r²SCAN search for lower electronic states in our DFT code (72 atoms): 1,031 s on 16 vCPUs (AMD EPYC).", "PBEsol stresses of the perfect crystal, for its volume, in our DFT code (2 atoms): 14 s on 8 vCPUs (AMD EPYC).", "PBEsol search for lower electronic states in our DFT code (72 atoms): 140 s on 16 vCPUs (AMD EPYC).", "RPBE stresses of the perfect crystal, for its volume, in our DFT code (2 atoms): 15 s on 8 vCPUs (AMD EPYC).", "RPBE search for lower electronic states in our DFT code (72 atoms): 152 s on 16 vCPUs (AMD EPYC).", "r²SCAN relaxation in our DFT code (216 atoms): 251 s on 16 vCPUs (AMD EPYC).", "r²SCAN residual resistivity in our DFT code, in which at least one calculation stopped for want of memory: 418 s on 16 vCPUs (AMD EPYC).", "r²SCAN residual resistivity in our DFT code (216 atoms): 38 s on one H200.", "PBEsol residual resistivity in our DFT code (216 atoms): 525 s on 16 vCPUs (AMD EPYC).", "RPBE residual resistivity in our DFT code, in which at least one calculation stopped for want of memory: 352 s on 16 vCPUs (AMD EPYC).", "RPBE residual resistivity in our DFT code (216 atoms): 29 s on one H200.", "LAK stresses of the perfect crystal, for its volume, in our DFT code (2 atoms): 19 s on 8 vCPUs (AMD EPYC).", "LAK residual resistivity in our DFT code, in which at least one calculation stopped for want of memory: 203 s on 16 vCPUs (AMD EPYC).", "LAK residual resistivity in our DFT code (216 atoms): 40 s on one H200.", "r²SCAN residual resistivity in our DFT code, 2 runs (72 atoms): 77 s each on 16 vCPUs (AMD EPYC).", "r²SCAN single point on the perfect supercell in our DFT code, 2 runs (72 to 216 atoms): 18 to 61 s each on 16 vCPUs (AMD EPYC).", "PBEsol single point on the perfect supercell in our DFT code (216 atoms): 57 s on 16 vCPUs (AMD EPYC).", "RPBE single point on the perfect supercell in our DFT code (216 atoms): 56 s on 16 vCPUs (AMD EPYC).", "r²SCAN stresses of the perfect crystal, for its volume, in our DFT code (2 atoms): 17 s on 8 vCPUs (AMD EPYC)."]}